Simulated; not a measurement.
{"material": "an amorphous solid of 82.9% SiO₂, 11.5% B₂O₃, 4.3% Na₂O, 1.3% Al₂O₃ by moles", "nominal_atomic_percent": {"Al": 0.78, "B": 7.09, "Na": 2.63, "O": 64.04, "Si": 25.46}, "how_its_cells_were_made": "The learned potential PET-MAD-S 1.6 cooled 6 melts of about 99 atoms (starting temperature 4400 to 4500 K) at 120 K/ps, with its pressure corrected to DFT's, to 45% of their starting temperature, and then to 300 K in a few ps. VASP, in r²SCAN+rVV10 without spin, then relaxed each glass's atoms and volume at 0 K. Springs kept the hot anions from pairing. So fast a quench leaves more disorder than a real glass has, and the composition may really crystallise or unmix.", "cell": "Number 2 of 6. One cell's values scatter about the glass's.", "atoms_in_the_cell": {"B": 7, "Na": 3, "O": 64, "Si": 26}, "structure": {"method": "A learned potential's quench, last relaxed in r²SCAN+rVV10 by our DFT code.", "cubic_cell_side_angstrom": 11.399, "positions_angstrom": {"B": [[8.61, 1.09, 5.87], [7.14, 8.19, 2.22], [8.78, 3.08, 4.36], [5.9, 6.75, 0.71], [3.24, 7.45, 7.87], [3.68, 9.09, 9.64], [2.95, 0.44, 5.76]], "Na": [[0.16, 4.85, 0.43], [7.79, 0.39, 2.94], [8.22, 3.89, 1.47]], "O": [[3.36, 1.72, 5.53], [10.16, 3.12, 4.24], [1.3, 9.37, 7.52], [5.26, 5.56, 0.67], [7.12, 3.7, 7.93], [7.37, 6.6, 4.69], [9.68, 5.6, 1.39], [9.32, 2.65, 8.96], [5.22, 1.27, 11.27], [9.46, 7.62, 10.49], [0.17, 0.55, 0.05], [9.77, 6.46, 3.92], [8.21, 8.28, 1.4], [10.97, 7.94, 2.11], [8.13, 4.25, 3.98], [11.09, 4.18, 7.79], [1.17, 2.91, 1.14], [2.53, 1.47, 10.83], [11.02, 9.99, 4.97], [0.29, 2.88, 10.13], [6.4, 7.25, 10.95], [2.8, 4.96, 2.06], [10.18, 4.98, 10.07], [6.39, 8.39, 8.53], [2.47, 6.37, 4.44], [3.99, 3.6, 10.78], [10.03, 10.12, 7.33], [3.39, 11.21, 6.9], [8.1, 1.99, 4.76], [3.08, 10.26, 9.29], [0.52, 5.64, 2.74], [7.12, 1.54, 9.58], [0.98, 0.23, 8.13], [0.87, 2.46, 5.79], [0.42, 5.83, 5.94], [6.33, 8.62, 5.92], [9.83, 9.98, 0.4], [6.6, 3.54, 11.17], [6.21, 6.19, 7.15], [5.49, 5.18, 9.39], [7.99, 5.93, 9.06], [10.03, 1.32, 6.11], [10.33, 6.68, 8.11], [9.24, 5.27, 6.17], [7.53, 9.51, 10.59], [4.78, 9.19, 10.44], [2.09, 11.15, 4.95], [4.21, 7.98, 7.07], [2.7, 4.3, 5.96], [8.9, 8.59, 5.46], [3.66, 2.42, 1.65], [11.12, 9.96, 9.64], [0.03, 0.87, 3.82], [8.5, 11.11, 5.33], [2.44, 6.5, 7.32], [2.09, 3.08, 3.65], [6.07, 7.39, 1.92], [7.71, 1.52, 0.95], [1.16, 9.97, 2.88], [7.87, 1.31, 7.07], [3.19, 7.87, 9.18], [1.01, 9.39, 0.42], [2.16, 7.6, 2.11], [7.17, 8.89, 3.41]], "Si": [[5.33, 4.5, 10.83], [10.56, 3.62, 9.21], [0.02, 10.26, 8.1], [8.65, 5.63, 4.69], [10.47, 6.4, 2.47], [0.72, 10.83, 4.16], [2.3, 10.64, 7.93], [2.44, 3.36, 2.13], [0.97, 8.7, 1.9], [10.63, 5.52, 6.98], [6.77, 1.86, 11.14], [7.85, 2.28, 8.34], [2.04, 6.16, 2.88], [10.98, 1.93, 4.99], [9.6, 10.01, 5.76], [11.27, 10.37, 11.18], [9.48, 6.36, 9.47], [6.73, 5.21, 8.34], [1.02, 1.91, 11.21], [3.88, 2.12, 0.05], [7.46, 8.21, 4.86], [2.04, 5.79, 5.91], [5.8, 7.77, 7.17], [2.31, 2.91, 5.24], [6.26, 8.63, 10.11], [8.78, 8.82, 11.39]]}}, "density": {"method": "The volume that VASP's r²SCAN+rVV10 gave after the learned potential's quench.", "known_error": "It was 4% from the measured density (root mean square) in 45 oxide glasses and dense films.", "g_per_cm3": 2.13}, "thermal_conductivity": {"method": "Calculated by the harmonic theory of Allen and Feldman, in r²SCAN+rVV10 without spin, by our plane-wave PAW DFT code. That relaxed the cell's atoms again at its volume, to 0.003 eV/Å, and found its force constants by perturbation theory, at 500 eV and Γ. They were interpolated to 4×4×4 wavevectors, with the long-ranged forces of the Born charges. A mode's diffusivity sums its couplings to the others by the heat flux, and we gave that sum's delta function a Gaussian's standard deviation of 1.6 meV, which is four spacings of the lower half of the modes. The modes have Bose–Einstein statistics, and the structure is frozen at every temperature. Anharmonicity, the long free paths of sound waves, any electrons' heat and a film's interfaces are left out.", "known_error": "It usually reads low, and it failed its check on films. For about 55 bulk oxide glasses at room temperature, it gave a median 0.8 of the measured value, and 0.65 to 1.1 for eight in ten. About a quarter of those were measured as diffusivities, which we multiplied by our own heat capacities. For 19 oxide and nitride films the median was 0.8 too, but that range was 0.5 to 1.6, and it predicted the changes between one laboratory's films no better than assuming none. In–Zn and In–Ga–Zn oxides read 0.45 to 0.75, and no oxide of Hf or Zr could be checked. Other temperatures are nearly unchecked, and the cold values can be much lower still, as Si₃N₄'s was at 100 K.", "at_300_k_w_per_m_k": 0.681, "along_x_y_and_z_at_300_k_w_per_m_k": [0.566, 0.69, 0.788], "by_temperature_w_per_m_k": {"100 K": 0.349, "150 K": 0.474, "200 K": 0.564, "250 K": 0.63, "300 K": 0.681, "400 K": 0.755, "500 K": 0.802, "600 K": 0.834}}, "dielectric_response": {"method": "Perturbation theory in r²SCAN+rVV10 by our DFT code, on a shifted 2×2×2 mesh, with the ions' part from the harmonic modes at Γ. One soft mode can dominate that part in a cell.", "known_error": "These weren't themselves checked against measurements. In 356 oxide cells both constants were a median 2% above those of a method in VASP, whose static constant erred by about 25% against measured oxides. That one was 1.6 to 1.8 times too high for five of nine films with much La or Zr, and only 0.4 to 0.6 of the four highest measured constants, those of Nb₂O₅, SrTa₂O₆, LaLuO₃ and a bismuth borate.", "electronic_dielectric_constant": 2.1, "static_dielectric_constant": 3.82, "mean_born_charges_e": {"B": 2.18, "Na": 1.06, "O": -1.54, "Si": 3.09}}, "run_times": ["r²SCAN+rVV10 relaxation, perturbation theory with a field and Allen–Feldman sums in our DFT code (100 atoms): 456 s on 16 vCPUs (AMD EPYC)."]}